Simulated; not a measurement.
{"material": "amorphous AlTaO₄ on 4H-SiC", "family": "amorphous insulators on GaN and silicon carbide", "design": {"channel": "4H-SiC", "host": "Al", "guest": "Ta", "share": 0.5, "nitrogen": 0}, "what": "one periodic stack of amorphous AlTaO₄ and 4H-SiC(0001), with two interfaces", "formula": "Al17Ta17C120H24O80Si120", "method": "Quenched from the melt with the learned potential PET-MAD, and partly relaxed in r²SCAN with the channel's inner planes held. The barriers use this stack's line-up, HSE06 edges for the channel, and dielectric-dependent PBE0 edges for the vibrating glass. The channel is two mirrored halves, whose backs are capped with hydrogen and face each other across a gap.", "check_against_measurements": {"summary": "Barriers for holes were compared with 18 photoemission values from three groups, mostly of simple oxides on GaN. A change of insulator within one group's values was 0.63 eV off, against 1.03 eV for predicting no change, but among the metal oxides alone it was hardly better than predicting no change. Barriers for electrons failed the same check (1.6 eV off, no better than no change), and oxynitrides, the interface's own dipole and the other properties are unchecked.", "properties": {"barrier for holes": {"bar": "missed, with an error in a change of 0.63 eV, where 0.5 was allowed and predicting no change gives 1.03", "least_change_taken_as_resolved": "0.65 eV"}}, "failed": {"barrier for electrons": "an error in a change of 1.63 eV, against a bar of 0.50 and 1.60 for predicting no change"}}, "known_limit": "Against 12 measured cases on GaN and SiC, ten of this method's conduction edges were within about 0.8 eV, as often high as low. MgO's was about 3 eV too low, and that of an oxide of Al and Ti 1.5 eV too high. So a change in the barrier for electrons between insulators was no better than predicting none.", "caveats": ["By our own rule, a cell is partly crystallised if its cations' strongest Bragg peak is over half a perfect crystal's. Glassy ones have 0.15 to 0.4 of it, and some lie between.", "The hybrid's gaps of these glasses can miss those of real films by about 2 eV either way. Silica's is 9.9 eV against a measured 8.9 (Afanas'ev and Stesmans, 2000), and MgO's barriers on GaN are 2.3 eV for holes and 0.1 for electrons, against a measured 1.2 and 2.8 (Supardan and colleagues, 2019)."], "against_photoemission": "This very pair wasn't compared. In the check's Al₂O₃ on 4H-SiC, the insulator's conduction edge over the channel's valence edge is 0.82 eV below one group's measured value, and the barrier for holes is 0.71 eV above one group's measured value. In the check's Al₂Hf₂O₇ on 4H-SiC, the insulator's conduction edge over the channel's valence edge is 0.24 eV below one group's measured value, and the barrier for holes is 1.01 eV above one group's measured value. This design may miss by another amount.", "quench_ps": 13.8, "partly_crystallised": false, "strongest_bragg_peak_of_the_cations": 0.314, "barriers_ev": {"electrons": 0.839, "holes": 2.386}, "r2scan_gap_at_one_k_point_ev": 2.281, "largest_force_left_ev_angstrom": 0.049, "structure_from_learned_potential": {"lattice_angstrom": [[9.228, 5.328, 0.0], [-9.228, 5.328, 0.0], [0.0, 0.0, 45.072]], "sites_fractional": [["Si", 0.0034, 0.5054, 0.6081], ["Si", 0.1681, 0.8373, 0.6076], ["Si", 0.0028, 0.0077, 0.6084], ["Si", 0.1724, 0.3361, 0.6096], ["Si", 0.3354, 0.6719, 0.6081], ["Si", 0.3375, 0.1749, 0.6095], ["Si", 0.5059, 0.5066, 0.6083], ["Si", 0.6734, 0.8454, 0.6098], ["Si", 0.4989, 0.9997, 0.6101], ["Si", 0.6703, 0.3389, 0.609], ["Si", 0.8371, 0.6728, 0.6075], ["Si", 0.8368, 0.1738, 0.608], ["C", 0.1682, 0.6705, 0.5938], ["C", 0.3357, 0.0054, 0.5954], ["C", 0.1711, 0.1712, 0.5943], ["C", 0.337, 0.5041, 0.5952], ["C", 0.5032, 0.8375, 0.5947], ["C", 0.5047, 0.3389, 0.5946], ["C", 0.6704, 0.6746, 0.595], ["C", 0.8368, 0.0079, 0.5936], ["C", 0.6665, 0.1695, 0.5957], ["C", 0.8357, 0.5041, 0.5939], ["C", 0.0025, 0.839, 0.5943], ["C", 0.0055, 0.3388, 0.595], ["Si", 0.1667, 0.6672, 0.5521], ["Si", 0.3339, 0.0012, 0.5528], ["Si", 0.1673, 0.1674, 0.5525], ["Si", 0.3339, 0.5005, 0.5527], ["Si", 0.5009, 0.8343, 0.5527], ["Si", 0.5008, 0.3341, 0.5525], ["Si", 0.6671, 0.6682, 0.5526], ["Si", 0.8337, 0.0013, 0.5522], ["Si", 0.6661, 0.1666, 0.5529], ["Si", 0.8334, 0.5004, 0.5522], ["Si", 0.0004, 0.8344, 0.5523], ["Si", 0.0012, 0.334, 0.5526], ["C", 0.1667, 0.5, 0.5383], ["C", 0.3333, 0.8333, 0.5383], ["C", 0.1667, 1.0, 0.5383], ["C", 0.3333, 0.3333, 0.5383], ["C", 0.5, 0.6667, 0.5383], ["C", 0.5, 0.1667, 0.5383], ["C", 0.6667, 0.5, 0.5383], ["C", 0.8333, 0.8333, 0.5383], ["C", 0.6667, 1.0, 0.5383], ["C", 0.8333, 0.3333, 0.5383], ["C", 0.0, 0.6667, 0.5383], ["C", 0.0, 0.1667, 0.5383], ["Si", 0.1667, 0.5, 0.4963], ["Si", 0.3333, 0.8333, 0.4963], ["Si", 0.1667, 1.0, 0.4963], ["Si", 0.3333, 0.3333, 0.4963], ["Si", 0.5, 0.6667, 0.4963], ["Si", 0.5, 0.1667, 0.4963], ["Si", 0.6667, 0.5, 0.4963], ["Si", 0.8333, 0.8333, 0.4963], ["Si", 0.6667, 1.0, 0.4963], ["Si", 0.8333, 0.3333, 0.4963], ["Si", 0.0, 0.6667, 0.4963], ["Si", 0.0, 0.1667, 0.4963], ["C", 0.1667, 0.6667, 0.4823], ["C", 0.3333, 0.0, 0.4823], ["C", 0.1667, 0.1667, 0.4823], ["C", 0.3333, 0.5, 0.4823], ["C", 0.5, 0.8333, 0.4823], ["C", 0.5, 0.3333, 0.4823], ["C", 0.6667, 0.6667, 0.4823], ["C", 0.8333, 0.0, 0.4823], ["C", 0.6667, 0.1667, 0.4823], ["C", 0.8333, 0.5, 0.4823], ["C", 0.0, 0.8333, 0.4823], ["C", 0.0, 0.3333, 0.4823], ["Si", 0.1667, 0.6667, 0.4404], ["Si", 0.3333, 0.0, 0.4404], ["Si", 0.1667, 0.1667, 0.4404], ["Si", 0.3333, 0.5, 0.4404], ["Si", 0.5, 0.8333, 0.4404], ["Si", 0.5, 0.3333, 0.4404], ["Si", 0.6667, 0.6667, 0.4404], ["Si", 0.8333, 0.0, 0.4404], ["Si", 0.6667, 0.1667, 0.4404], ["Si", 0.8333, 0.5, 0.4404], ["Si", 0.0, 0.8333, 0.4404], ["Si", 0.0, 0.3333, 0.4404], ["C", 1.0, 0.5, 0.4266], ["C", 0.1667, 0.8333, 0.4266], ["C", 0.0, 0.0, 0.4266], ["C", 0.1667, 0.3333, 0.4266], ["C", 0.3333, 0.6667, 0.4266], ["C", 0.3333, 0.1667, 0.4266], ["C", 0.5, 0.5, 0.4266], ["C", 0.6667, 0.8333, 0.4266], ["C", 0.5, 1.0, 0.4266], ["C", 0.6667, 0.3333, 0.4266], ["C", 0.8333, 0.6667, 0.4266], ["C", 0.8333, 0.1667, 0.4266], ["Si", 1.0, 0.5, 0.3846], ["Si", 0.1667, 0.8333, 0.3846], ["Si", 0.0, 0.0, 0.3846], ["Si", 0.1667, 0.3333, 0.3846], ["Si", 0.3333, 0.6667, 0.3846], ["Si", 0.3333, 0.1667, 0.3846], ["Si", 0.5, 0.5, 0.3846], ["Si", 0.6667, 0.8333, 0.3846], ["Si", 0.5, 1.0, 0.3846], ["Si", 0.6667, 0.3333, 0.3846], ["Si", 0.8333, 0.6667, 0.3846], ["Si", 0.8333, 0.1667, 0.3846], ["C", 0.1667, 0.6667, 0.3706], ["C", 0.3333, 0.0, 0.3706], ["C", 0.1667, 0.1667, 0.3706], ["C", 0.3333, 0.5, 0.3706], ["C", 0.5, 0.8333, 0.3706], ["C", 0.5, 0.3333, 0.3706], ["C", 0.6667, 0.6667, 0.3706], ["C", 0.8333, 0.0, 0.3706], ["C", 0.6667, 0.1667, 0.3706], ["C", 0.8333, 0.5, 0.3706], ["C", 0.0, 0.8333, 0.3706], ["C", 0.0, 0.3333, 0.3706], ["H", 0.1667, 0.6667, 0.3468], ["H", 0.3333, 0.0, 0.3468], ["H", 0.1667, 0.1667, 0.3468], ["H", 0.3333, 0.5, 0.3468], ["H", 0.5, 0.8333, 0.3468], ["H", 0.5, 0.3333, 0.3468], ["H", 0.6667, 0.6667, 0.3468], ["H", 0.8333, 0.0, 0.3468], ["H", 0.6667, 0.1667, 0.3468], ["H", 0.8333, 0.5, 0.3468], ["H", 0.0, 0.8333, 0.3468], ["H", 0.0, 0.3333, 0.3468], ["Si", 0.003, 0.5008, 0.0003], ["Si", 0.17, 0.8362, 0.0008], ["Si", 0.0032, 0.0016, 0.0001], ["Si", 0.1674, 0.3367, 0.0004], ["Si", 0.3338, 0.6705, 0.0001], ["Si", 0.3324, 0.169, 0.9998], ["Si", 0.4993, 0.5001, 0.9996], ["Si", 0.6707, 0.8356, 0.0], ["Si", 0.5021, 0.0032, 0.9999], ["Si", 0.6691, 0.3388, 0.999], ["Si", 0.8338, 0.6676, 1.0], ["Si", 0.831, 0.1662, 0.9997], ["C", 0.1677, 0.6687, 0.0145], ["C", 0.3359, 0.0039, 0.0139], ["C", 0.1669, 0.1691, 0.014], ["C", 0.3345, 0.5036, 0.0139], ["C", 0.5028, 0.836, 0.0134], ["C", 0.5004, 0.3341, 0.0136], ["C", 0.6668, 0.6671, 0.0137], ["C", 0.8362, 0.0019, 0.0139], ["C", 0.6668, 0.1702, 0.0134], ["C", 0.8361, 0.5026, 0.0135], ["C", 0.0011, 0.834, 0.0138], ["C", 0.9989, 0.3324, 0.0138], ["Si", 0.1667, 0.6669, 0.0561], ["Si", 0.3342, 0.0011, 0.0558], ["Si", 0.1665, 0.1671, 0.0559], ["Si", 0.3337, 0.5008, 0.0558], ["Si", 0.5005, 0.8336, 0.0557], ["Si", 0.5, 0.3332, 0.0556], ["Si", 0.6664, 0.6666, 0.0557], ["Si", 0.834, 0.0005, 0.0558], ["Si", 0.6664, 0.1675, 0.0556], ["Si", 0.8338, 0.5005, 0.0556], ["Si", 1.0, 0.8332, 0.0558], ["Si", 0.9996, 0.3328, 0.0558], ["C", 0.1667, 0.5, 0.0697], ["C", 0.3333, 0.8333, 0.0697], ["C", 0.1667, 1.0, 0.0697], ["C", 0.3333, 0.3333, 0.0697], ["C", 0.5, 0.6667, 0.0697], ["C", 0.5, 0.1667, 0.0697], ["C", 0.6667, 0.5, 0.0697], ["C", 0.8333, 0.8333, 0.0697], ["C", 0.6667, 1.0, 0.0697], ["C", 0.8333, 0.3333, 0.0697], ["C", 0.0, 0.6667, 0.0697], ["C", 0.0, 0.1667, 0.0697], ["Si", 0.1667, 0.5, 0.1117], ["Si", 0.3333, 0.8333, 0.1117], ["Si", 0.1667, 1.0, 0.1117], ["Si", 0.3333, 0.3333, 0.1117], ["Si", 0.5, 0.6667, 0.1117], ["Si", 0.5, 0.1667, 0.1117], ["Si", 0.6667, 0.5, 0.1117], ["Si", 0.8333, 0.8333, 0.1117], ["Si", 0.6667, 1.0, 0.1117], ["Si", 0.8333, 0.3333, 0.1117], ["Si", 0.0, 0.6667, 0.1117], ["Si", 0.0, 0.1667, 0.1117], ["C", 0.1667, 0.6667, 0.1257], ["C", 0.3333, 0.0, 0.1257], ["C", 0.1667, 0.1667, 0.1257], ["C", 0.3333, 0.5, 0.1257], ["C", 0.5, 0.8333, 0.1257], ["C", 0.5, 0.3333, 0.1257], ["C", 0.6667, 0.6667, 0.1257], ["C", 0.8333, 0.0, 0.1257], ["C", 0.6667, 0.1667, 0.1257], ["C", 0.8333, 0.5, 0.1257], ["C", 0.0, 0.8333, 0.1257], ["C", 0.0, 0.3333, 0.1257], ["Si", 0.1667, 0.6667, 0.1676], ["Si", 0.3333, 0.0, 0.1676], ["Si", 0.1667, 0.1667, 0.1676], ["Si", 0.3333, 0.5, 0.1676], ["Si", 0.5, 0.8333, 0.1676], ["Si", 0.5, 0.3333, 0.1676], ["Si", 0.6667, 0.6667, 0.1676], ["Si", 0.8333, 0.0, 0.1676], ["Si", 0.6667, 0.1667, 0.1676], ["Si", 0.8333, 0.5, 0.1676], ["Si", 0.0, 0.8333, 0.1676], ["Si", 0.0, 0.3333, 0.1676], ["C", 1.0, 0.5, 0.1814], ["C", 0.1667, 0.8333, 0.1814], ["C", 0.0, 0.0, 0.1814], ["C", 0.1667, 0.3333, 0.1814], ["C", 0.3333, 0.6667, 0.1814], ["C", 0.3333, 0.1667, 0.1814], ["C", 0.5, 0.5, 0.1814], ["C", 0.6667, 0.8333, 0.1814], ["C", 0.5, 1.0, 0.1814], ["C", 0.6667, 0.3333, 0.1814], ["C", 0.8333, 0.6667, 0.1814], ["C", 0.8333, 0.1667, 0.1814], ["Si", 1.0, 0.5, 0.2235], ["Si", 0.1667, 0.8333, 0.2235], ["Si", 0.0, 0.0, 0.2235], ["Si", 0.1667, 0.3333, 0.2235], ["Si", 0.3333, 0.6667, 0.2235], ["Si", 0.3333, 0.1667, 0.2235], ["Si", 0.5, 0.5, 0.2235], ["Si", 0.6667, 0.8333, 0.2235], ["Si", 0.5, 1.0, 0.2235], ["Si", 0.6667, 0.3333, 0.2235], ["Si", 0.8333, 0.6667, 0.2235], ["Si", 0.8333, 0.1667, 0.2235], ["C", 0.1667, 0.6667, 0.2374], ["C", 0.3333, 0.0, 0.2374], ["C", 0.1667, 0.1667, 0.2374], ["C", 0.3333, 0.5, 0.2374], ["C", 0.5, 0.8333, 0.2374], ["C", 0.5, 0.3333, 0.2374], ["C", 0.6667, 0.6667, 0.2374], ["C", 0.8333, 0.0, 0.2374], ["C", 0.6667, 0.1667, 0.2374], ["C", 0.8333, 0.5, 0.2374], ["C", 0.0, 0.8333, 0.2374], ["C", 0.0, 0.3333, 0.2374], ["H", 0.1667, 0.6667, 0.2612], ["H", 0.3333, 0.0, 0.2612], ["H", 0.1667, 0.1667, 0.2612], ["H", 0.3333, 0.5, 0.2612], ["H", 0.5, 0.8333, 0.2612], ["H", 0.5, 0.3333, 0.2612], ["H", 0.6667, 0.6667, 0.2612], ["H", 0.8333, 0.0, 0.2612], ["H", 0.6667, 0.1667, 0.2612], ["H", 0.8333, 0.5, 0.2612], ["H", 0.0, 0.8333, 0.2612], ["H", 0.0, 0.3333, 0.2612], ["Ta", 0.6813, 0.0316, 0.9317], ["O", 0.5645, 0.008, 0.8295], ["O", 0.6869, 0.351, 0.646], ["O", 0.9022, 0.0615, 0.6988], ["Ta", 0.8329, 0.8305, 0.935], ["O", 0.52, 0.5066, 0.6452], ["O", 0.3019, 0.4627, 0.6979], ["O", 0.8768, 0.5149, 0.8133], ["Ta", 0.0155, 0.0985, 0.8299], ["Ta", 0.0184, 0.7094, 0.6746], ["Ta", 0.1352, 0.4761, 0.9332], ["O", 0.0877, 0.004, 0.8571], ["O", 0.5567, 0.2304, 0.7284], ["Al", 0.5762, 0.6741, 0.792], ["Al", 0.8504, 0.0261, 0.6612], ["O", 0.1426, 0.234, 0.8034], ["O", 0.4462, 0.0254, 0.7711], ["O", 0.4179, 0.1896, 0.8211], ["Ta", 0.3639, 0.823, 0.6746], ["O", 0.0245, 0.9369, 0.8011], ["O", 0.7054, 0.6829, 0.698], ["O", 0.691, 0.8475, 0.9637], ["O", 0.3074, 0.9384, 0.8587], ["O", 0.2302, 0.8534, 0.8033], ["Al", 0.8438, 0.357, 0.6645], ["O", 0.0753, 0.2452, 0.8632], ["O", 0.1874, 0.6631, 0.915], ["O", 0.1803, 0.3497, 0.9641], ["O", 0.6984, 0.6677, 0.9152], ["O", 0.5021, 0.9939, 0.963], ["O", 0.8228, 0.6693, 0.9632], ["O", 0.6473, 0.472, 0.8449], ["Al", 0.1705, 0.038, 0.937], ["O", 0.1886, 0.3327, 0.6459], ["O", 0.492, 0.3579, 0.9176], ["O", 0.6217, 0.744, 0.8366], ["O", 0.8406, 0.184, 0.6453], ["O", 0.4647, 0.7626, 0.6968], ["O", 0.7385, 0.5316, 0.7395], ["Al", 0.5541, 0.381, 0.7428], ["O", 0.8716, 0.3529, 0.858], ["O", 0.161, 0.8272, 0.6442], ["Al", 0.5271, 0.9167, 0.7613], ["Al", 0.2052, 0.2845, 0.7656], ["O", 0.0174, 0.8511, 0.6964], ["O", 0.7848, 0.4814, 0.8992], ["O", 0.8298, 0.059, 0.8531], ["Ta", 0.8703, 0.1862, 0.7303], ["O", 0.4966, 0.8799, 0.9155], ["O", 0.0177, 0.4937, 0.9645], ["O", 0.1688, 0.6935, 0.692], ["Ta", 0.6708, 0.4796, 0.9306], ["O", 0.0026, 0.3408, 0.9091], ["O", 0.8534, 0.2842, 0.6987], ["Al", 0.5301, 0.5603, 0.8467], ["O", 0.5419, 0.6196, 0.7482], ["O", 0.4811, 0.979, 0.6464], ["O", 0.751, 0.7155, 0.7819], ["Al", 0.8934, 0.2194, 0.8774], ["O", 0.994, 0.0173, 0.644], ["Al", 0.106, 0.8561, 0.7789], ["Ta", 0.1327, 0.8844, 0.8779], ["O", 0.89, 0.3492, 0.7577], ["O", 0.9998, 0.6794, 0.7651], ["O", 0.3677, 0.9671, 0.7048], ["O", 0.2076, 0.1541, 0.701], ["O", 0.6793, 0.361, 0.963], ["O", 0.1667, 0.9822, 0.7486], ["O", 0.2911, 0.4575, 0.9168], ["Ta", 0.8405, 0.5037, 0.8556], ["O", 0.267, 0.9587, 0.9147], ["O", 0.209, 0.1931, 0.9146], ["O", 0.8394, 0.6716, 0.6443], ["O", 0.2489, 0.4632, 0.7573], ["O", 0.3126, 0.1713, 0.9633], ["O", 0.8796, 0.8847, 0.7414], ["Ta", 0.3242, 0.8315, 0.9354], ["O", 0.1894, 0.8526, 0.9648], ["O", 0.3731, 0.7607, 0.7483], ["O", 0.3455, 0.199, 0.6454], ["O", 0.993, 0.5021, 0.6446], ["Al", 0.8728, 0.9017, 0.7798], ["O", 0.3648, 0.2729, 0.7545], ["Ta", 0.8489, 0.4919, 0.7713], ["O", 0.5079, 0.3953, 0.6972], ["Al", 0.0326, 0.0099, 0.7177], ["O", 0.3299, 0.6828, 0.6439], ["O", 0.0131, 0.8844, 0.9144], ["O", 0.7311, 0.16, 0.9023], ["Al", 0.3402, 0.3424, 0.9403], ["O", 0.0099, 0.9897, 0.9634], ["Al", 0.7391, 0.6997, 0.7379], ["Ta", 0.3955, 0.0058, 0.8201], ["O", 0.8421, 0.0168, 0.8024], ["O", 0.3846, 0.4344, 0.865], ["Al", 0.5355, 0.3695, 0.8121], ["O", 0.6938, 0.0388, 0.7436], ["O", 0.6345, 0.3772, 0.7811], ["O", 0.845, 0.523, 0.6865], ["O", 0.8081, 0.9725, 0.9156], ["Al", 0.2364, 0.325, 0.8856], ["Ta", 0.6708, 0.5322, 0.6741], ["Ta", 0.308, 0.3102, 0.6757], ["O", 0.3225, 0.6805, 0.9637], ["Al", 0.6794, 0.9324, 0.8269], ["O", 0.8076, 0.1509, 0.9639], ["Ta", 0.371, 0.602, 0.73], ["Ta", 0.3729, 0.0789, 0.7364], ["O", 0.0033, 0.6952, 0.8654], ["O", 0.5746, 0.8385, 0.7901], ["O", 0.6945, 0.8756, 0.6454], ["O", 0.0386, 0.1734, 0.7456], ["O", 0.4921, 0.4849, 0.9636], ["O", 0.4795, 0.4997, 0.808]]}, "structure_after_r2scan": {"lattice_angstrom": [[9.228, 5.328, 0.0], [-9.228, 5.328, 0.0], [0.0, 0.0, 45.072]], "sites_fractional": [["Si", 0.0004, 0.5005, 0.6077], ["Si", 0.1648, 0.8325, 0.6074], ["Si", 0.0001, 0.0033, 0.608], ["Si", 0.1697, 0.3317, 0.6089], ["Si", 0.3328, 0.667, 0.6074], ["Si", 0.3348, 0.1701, 0.6088], ["Si", 0.5039, 0.5026, 0.6076], ["Si", 0.6703, 0.8402, 0.6091], ["Si", 0.4957, 0.9941, 0.6102], ["Si", 0.6675, 0.3341, 0.6084], ["Si", 0.8341, 0.6679, 0.6073], ["Si", 0.8342, 0.169, 0.6076], ["C", 0.1659, 0.6665, 0.5937], ["C", 0.3332, 0.0011, 0.5955], ["C", 0.1685, 0.167, 0.594], ["C", 0.3349, 0.5002, 0.5949], ["C", 0.5007, 0.8333, 0.5944], ["C", 0.5022, 0.3348, 0.5943], ["C", 0.6685, 0.6707, 0.5947], ["C", 0.8345, 0.0039, 0.5933], ["C", 0.6638, 0.1648, 0.5956], ["C", 0.8334, 0.5002, 0.5937], ["C", 0.9999, 0.835, 0.5943], ["C", 0.003, 0.3347, 0.5948], ["Si", 0.1661, 0.6664, 0.5521], ["Si", 0.3334, 0.0003, 0.5528], ["Si", 0.1669, 0.1666, 0.5524], ["Si", 0.3336, 0.4998, 0.5525], ["Si", 0.5005, 0.8336, 0.5526], ["Si", 0.5005, 0.3334, 0.5524], ["Si", 0.6669, 0.6677, 0.5525], ["Si", 0.8333, 0.0008, 0.5521], ["Si", 0.6655, 0.1656, 0.5528], ["Si", 0.8331, 0.4999, 0.5521], ["Si", 0.9999, 0.8336, 0.5523], ["Si", 0.0008, 0.3333, 0.5525], ["C", 0.1667, 0.5, 0.5383], ["C", 0.3333, 0.8333, 0.5383], ["C", 0.1667, 1.0, 0.5383], ["C", 0.3333, 0.3333, 0.5383], ["C", 0.5, 0.6667, 0.5383], ["C", 0.5, 0.1667, 0.5383], ["C", 0.6667, 0.5, 0.5383], ["C", 0.8333, 0.8333, 0.5383], ["C", 0.6667, 1.0, 0.5383], ["C", 0.8333, 0.3333, 0.5383], ["C", 0.0, 0.6667, 0.5383], ["C", 0.0, 0.1667, 0.5383], ["Si", 0.1667, 0.5, 0.4963], ["Si", 0.3333, 0.8333, 0.4963], ["Si", 0.1667, 1.0, 0.4963], ["Si", 0.3333, 0.3333, 0.4963], ["Si", 0.5, 0.6667, 0.4963], ["Si", 0.5, 0.1667, 0.4963], ["Si", 0.6667, 0.5, 0.4963], ["Si", 0.8333, 0.8333, 0.4963], ["Si", 0.6667, 1.0, 0.4963], ["Si", 0.8333, 0.3333, 0.4963], ["Si", 0.0, 0.6667, 0.4963], ["Si", 0.0, 0.1667, 0.4963], ["C", 0.1667, 0.6667, 0.4823], ["C", 0.3333, 0.0, 0.4823], ["C", 0.1667, 0.1667, 0.4823], ["C", 0.3333, 0.5, 0.4823], ["C", 0.5, 0.8333, 0.4823], ["C", 0.5, 0.3333, 0.4823], ["C", 0.6667, 0.6667, 0.4823], ["C", 0.8333, 0.0, 0.4823], ["C", 0.6667, 0.1667, 0.4823], ["C", 0.8333, 0.5, 0.4823], ["C", 0.0, 0.8333, 0.4823], ["C", 0.0, 0.3333, 0.4823], ["Si", 0.1667, 0.6667, 0.4404], ["Si", 0.3333, 0.0, 0.4404], ["Si", 0.1667, 0.1667, 0.4404], ["Si", 0.3333, 0.5, 0.4404], ["Si", 0.5, 0.8333, 0.4404], ["Si", 0.5, 0.3333, 0.4404], ["Si", 0.6667, 0.6667, 0.4404], ["Si", 0.8333, 0.0, 0.4404], ["Si", 0.6667, 0.1667, 0.4404], ["Si", 0.8333, 0.5, 0.4404], ["Si", 0.0, 0.8333, 0.4404], ["Si", 0.0, 0.3333, 0.4404], ["C", 1.0, 0.5, 0.4266], ["C", 0.1667, 0.8333, 0.4266], ["C", 0.0, 0.0, 0.4266], ["C", 0.1667, 0.3333, 0.4266], ["C", 0.3333, 0.6667, 0.4266], ["C", 0.3333, 0.1667, 0.4266], ["C", 0.5, 0.5, 0.4266], ["C", 0.6667, 0.8333, 0.4266], ["C", 0.5, 1.0, 0.4266], ["C", 0.6667, 0.3333, 0.4266], ["C", 0.8333, 0.6667, 0.4266], ["C", 0.8333, 0.1667, 0.4266], ["Si", 1.0, 0.5, 0.3846], ["Si", 0.1667, 0.8333, 0.3846], ["Si", 0.0, 0.0, 0.3846], ["Si", 0.1667, 0.3333, 0.3846], ["Si", 0.3333, 0.6667, 0.3846], ["Si", 0.3333, 0.1667, 0.3846], ["Si", 0.5, 0.5, 0.3846], ["Si", 0.6667, 0.8333, 0.3846], ["Si", 0.5, 1.0, 0.3846], ["Si", 0.6667, 0.3333, 0.3846], ["Si", 0.8333, 0.6667, 0.3846], ["Si", 0.8333, 0.1667, 0.3846], ["C", 0.1667, 0.6667, 0.3706], ["C", 0.3333, 0.0, 0.3706], ["C", 0.1667, 0.1667, 0.3706], ["C", 0.3333, 0.5, 0.3706], ["C", 0.5, 0.8333, 0.3706], ["C", 0.5, 0.3333, 0.3706], ["C", 0.6667, 0.6667, 0.3706], ["C", 0.8333, 0.0, 0.3706], ["C", 0.6667, 0.1667, 0.3706], ["C", 0.8333, 0.5, 0.3706], ["C", 0.0, 0.8333, 0.3706], ["C", 0.0, 0.3333, 0.3706], ["H", 0.1667, 0.6667, 0.3468], ["H", 0.3333, 0.0, 0.3468], ["H", 0.1667, 0.1667, 0.3468], ["H", 0.3333, 0.5, 0.3468], ["H", 0.5, 0.8333, 0.3468], ["H", 0.5, 0.3333, 0.3468], ["H", 0.6667, 0.6667, 0.3468], ["H", 0.8333, 0.0, 0.3468], ["H", 0.6667, 0.1667, 0.3468], ["H", 0.8333, 0.5, 0.3468], ["H", 0.0, 0.8333, 0.3468], ["H", 0.0, 0.3333, 0.3468], ["Si", 0.0005, 0.4969, 0.9999], ["Si", 0.1675, 0.8337, 0.0005], ["Si", 0.0001, 0.9974, 1.0], ["Si", 0.1647, 0.3325, 0.0004], ["Si", 0.331, 0.6665, 0.0001], ["Si", 0.3303, 0.1651, 1.0], ["Si", 0.4964, 0.4958, 0.9993], ["Si", 0.668, 0.8321, 0.0], ["Si", 0.4997, 0.9994, 0.9998], ["Si", 0.6664, 0.3345, 0.9991], ["Si", 0.831, 0.6634, 0.0002], ["Si", 0.8289, 0.1628, 0.9996], ["C", 0.1652, 0.666, 0.014], ["C", 0.334, 0.0005, 0.0138], ["C", 0.1646, 0.1654, 0.0139], ["C", 0.3322, 0.5002, 0.0136], ["C", 0.5005, 0.8326, 0.0132], ["C", 0.4984, 0.331, 0.0136], ["C", 0.6641, 0.6636, 0.0134], ["C", 0.8339, 0.9987, 0.0137], ["C", 0.6648, 0.1668, 0.0132], ["C", 0.8341, 0.499, 0.0133], ["C", 0.9988, 0.8306, 0.0137], ["C", 0.9969, 0.3292, 0.0137], ["Si", 0.1661, 0.6665, 0.0558], ["Si", 0.3339, 0.0005, 0.0558], ["Si", 0.1659, 0.1664, 0.0558], ["Si", 0.3334, 0.5003, 0.0557], ["Si", 0.5001, 0.833, 0.0556], ["Si", 0.4996, 0.3326, 0.0556], ["Si", 0.6658, 0.6659, 0.0556], ["Si", 0.8338, 1.0, 0.0557], ["Si", 0.666, 0.1668, 0.0555], ["Si", 0.8336, 0.4998, 0.0556], ["Si", 0.9997, 0.8325, 0.0558], ["Si", 0.9992, 0.3321, 0.0557], ["C", 0.1667, 0.5, 0.0697], ["C", 0.3333, 0.8333, 0.0697], ["C", 0.1667, 1.0, 0.0697], ["C", 0.3333, 0.3333, 0.0697], ["C", 0.5, 0.6667, 0.0697], ["C", 0.5, 0.1667, 0.0697], ["C", 0.6667, 0.5, 0.0697], ["C", 0.8333, 0.8333, 0.0697], ["C", 0.6667, 1.0, 0.0697], ["C", 0.8333, 0.3333, 0.0697], ["C", 0.0, 0.6667, 0.0697], ["C", 0.0, 0.1667, 0.0697], ["Si", 0.1667, 0.5, 0.1117], ["Si", 0.3333, 0.8333, 0.1117], ["Si", 0.1667, 1.0, 0.1117], ["Si", 0.3333, 0.3333, 0.1117], ["Si", 0.5, 0.6667, 0.1117], ["Si", 0.5, 0.1667, 0.1117], ["Si", 0.6667, 0.5, 0.1117], ["Si", 0.8333, 0.8333, 0.1117], ["Si", 0.6667, 1.0, 0.1117], ["Si", 0.8333, 0.3333, 0.1117], ["Si", 0.0, 0.6667, 0.1117], ["Si", 0.0, 0.1667, 0.1117], ["C", 0.1667, 0.6667, 0.1257], ["C", 0.3333, 0.0, 0.1257], ["C", 0.1667, 0.1667, 0.1257], ["C", 0.3333, 0.5, 0.1257], ["C", 0.5, 0.8333, 0.1257], ["C", 0.5, 0.3333, 0.1257], ["C", 0.6667, 0.6667, 0.1257], ["C", 0.8333, 0.0, 0.1257], ["C", 0.6667, 0.1667, 0.1257], ["C", 0.8333, 0.5, 0.1257], ["C", 0.0, 0.8333, 0.1257], ["C", 0.0, 0.3333, 0.1257], ["Si", 0.1667, 0.6667, 0.1676], ["Si", 0.3333, 0.0, 0.1676], ["Si", 0.1667, 0.1667, 0.1676], ["Si", 0.3333, 0.5, 0.1676], ["Si", 0.5, 0.8333, 0.1676], ["Si", 0.5, 0.3333, 0.1676], ["Si", 0.6667, 0.6667, 0.1676], ["Si", 0.8333, 0.0, 0.1676], ["Si", 0.6667, 0.1667, 0.1676], ["Si", 0.8333, 0.5, 0.1676], ["Si", 0.0, 0.8333, 0.1676], ["Si", 0.0, 0.3333, 0.1676], ["C", 1.0, 0.5, 0.1814], ["C", 0.1667, 0.8333, 0.1814], ["C", 0.0, 0.0, 0.1814], ["C", 0.1667, 0.3333, 0.1814], ["C", 0.3333, 0.6667, 0.1814], ["C", 0.3333, 0.1667, 0.1814], ["C", 0.5, 0.5, 0.1814], ["C", 0.6667, 0.8333, 0.1814], ["C", 0.5, 1.0, 0.1814], ["C", 0.6667, 0.3333, 0.1814], ["C", 0.8333, 0.6667, 0.1814], ["C", 0.8333, 0.1667, 0.1814], ["Si", 1.0, 0.5, 0.2235], ["Si", 0.1667, 0.8333, 0.2235], ["Si", 0.0, 0.0, 0.2235], ["Si", 0.1667, 0.3333, 0.2235], ["Si", 0.3333, 0.6667, 0.2235], ["Si", 0.3333, 0.1667, 0.2235], ["Si", 0.5, 0.5, 0.2235], ["Si", 0.6667, 0.8333, 0.2235], ["Si", 0.5, 1.0, 0.2235], ["Si", 0.6667, 0.3333, 0.2235], ["Si", 0.8333, 0.6667, 0.2235], ["Si", 0.8333, 0.1667, 0.2235], ["C", 0.1667, 0.6667, 0.2374], ["C", 0.3333, 0.0, 0.2374], ["C", 0.1667, 0.1667, 0.2374], ["C", 0.3333, 0.5, 0.2374], ["C", 0.5, 0.8333, 0.2374], ["C", 0.5, 0.3333, 0.2374], ["C", 0.6667, 0.6667, 0.2374], ["C", 0.8333, 0.0, 0.2374], ["C", 0.6667, 0.1667, 0.2374], ["C", 0.8333, 0.5, 0.2374], ["C", 0.0, 0.8333, 0.2374], ["C", 0.0, 0.3333, 0.2374], ["H", 0.1667, 0.6667, 0.2612], ["H", 0.3333, 0.0, 0.2612], ["H", 0.1667, 0.1667, 0.2612], ["H", 0.3333, 0.5, 0.2612], ["H", 0.5, 0.8333, 0.2612], ["H", 0.5, 0.3333, 0.2612], ["H", 0.6667, 0.6667, 0.2612], ["H", 0.8333, 0.0, 0.2612], ["H", 0.6667, 0.1667, 0.2612], ["H", 0.8333, 0.5, 0.2612], ["H", 0.0, 0.8333, 0.2612], ["H", 0.0, 0.3333, 0.2612], ["Ta", 0.6776, 0.0191, 0.9328], ["O", 0.5484, 0.9785, 0.8289], ["O", 0.6818, 0.3426, 0.6455], ["O", 0.8897, 0.0431, 0.6985], ["Ta", 0.8277, 0.8191, 0.9353], ["O", 0.5194, 0.5016, 0.6444], ["O", 0.2867, 0.4458, 0.6975], ["O", 0.8585, 0.4936, 0.8131], ["Ta", 0.0004, 0.0725, 0.8303], ["Ta", 0.0118, 0.6953, 0.6739], ["Ta", 0.1283, 0.4655, 0.9328], ["O", 0.0737, 0.9763, 0.8572], ["O", 0.5415, 0.2148, 0.7278], ["Al", 0.5628, 0.6487, 0.7924], ["Al", 0.8442, 0.0165, 0.6605], ["O", 0.1249, 0.2077, 0.8035], ["O", 0.4399, 0.0054, 0.7709], ["O", 0.4007, 0.1607, 0.82], ["Ta", 0.3595, 0.8082, 0.6744], ["O", 0.0118, 0.91, 0.8008], ["O", 0.6967, 0.6673, 0.6976], ["O", 0.6854, 0.8419, 0.9633], ["O", 0.2883, 0.904, 0.8582], ["O", 0.2206, 0.828, 0.8013], ["Al", 0.8382, 0.3465, 0.6644], ["O", 0.0592, 0.2179, 0.8641], ["O", 0.1847, 0.6546, 0.9144], ["O", 0.175, 0.3416, 0.9638], ["O", 0.6926, 0.657, 0.915], ["O", 0.4982, 0.9873, 0.9627], ["O", 0.8174, 0.6615, 0.9634], ["O", 0.6275, 0.443, 0.8445], ["Al", 0.1667, 0.0194, 0.9382], ["O", 0.183, 0.3244, 0.6453], ["O", 0.4813, 0.3449, 0.9173], ["O", 0.6049, 0.716, 0.8357], ["O", 0.8366, 0.1765, 0.6449], ["O", 0.4569, 0.7442, 0.6968], ["O", 0.725, 0.5095, 0.7385], ["Al", 0.5366, 0.3649, 0.7421], ["O", 0.856, 0.3293, 0.8572], ["O", 0.1535, 0.8171, 0.6439], ["Al", 0.5156, 0.8936, 0.7607], ["Al", 0.1894, 0.2622, 0.7658], ["O", 0.0072, 0.8355, 0.6957], ["O", 0.7667, 0.4605, 0.8988], ["O", 0.815, 0.0375, 0.8525], ["Ta", 0.8563, 0.1658, 0.7298], ["O", 0.4932, 0.8679, 0.9154], ["O", 0.0132, 0.4871, 0.9639], ["O", 0.1636, 0.6789, 0.6911], ["Ta", 0.659, 0.4664, 0.9308], ["O", 0.9961, 0.3334, 0.9081], ["O", 0.8428, 0.267, 0.6983], ["Al", 0.5116, 0.5317, 0.8465], ["O", 0.5258, 0.5883, 0.7471], ["O", 0.4754, 0.968, 0.6465], ["O", 0.7356, 0.6884, 0.7811], ["Al", 0.8819, 0.1994, 0.8774], ["O", 0.9892, 0.0112, 0.6435], ["Al", 0.0942, 0.8328, 0.7779], ["Ta", 0.1178, 0.8578, 0.8786], ["O", 0.8736, 0.3269, 0.7575], ["O", 0.9852, 0.6565, 0.7642], ["O", 0.3611, 0.9504, 0.7053], ["O", 0.1885, 0.1369, 0.6995], ["O", 0.6721, 0.3507, 0.9629], ["O", 0.1546, 0.9622, 0.748], ["O", 0.2814, 0.4411, 0.9161], ["Ta", 0.823, 0.4791, 0.8553], ["O", 0.2641, 0.9477, 0.9137], ["O", 0.1985, 0.1746, 0.9155], ["O", 0.8343, 0.6613, 0.6442], ["O", 0.2341, 0.441, 0.7574], ["O", 0.3095, 0.163, 0.9634], ["O", 0.8669, 0.8623, 0.7414], ["Ta", 0.3222, 0.8233, 0.9352], ["O", 0.1853, 0.8531, 0.964], ["O", 0.36, 0.7392, 0.748], ["O", 0.341, 0.191, 0.645], ["O", 0.9868, 0.4936, 0.6443], ["Al", 0.8596, 0.8742, 0.7799], ["O", 0.3477, 0.2508, 0.7541], ["Ta", 0.8324, 0.47, 0.7708], ["O", 0.4955, 0.3791, 0.6961], ["Al", 0.0191, 0.9905, 0.7175], ["O", 0.3255, 0.6721, 0.6433], ["O", 0.0064, 0.8646, 0.915], ["O", 0.7241, 0.1434, 0.9025], ["Al", 0.3299, 0.3279, 0.9408], ["O", 0.0041, 0.9808, 0.9632], ["Al", 0.7256, 0.6774, 0.7373], ["Ta", 0.3792, 0.977, 0.8203], ["O", 0.8283, 0.988, 0.8026], ["O", 0.3629, 0.406, 0.8638], ["Al", 0.5175, 0.3419, 0.8116], ["O", 0.6788, 0.0167, 0.7421], ["O", 0.6177, 0.357, 0.7804], ["O", 0.8387, 0.5085, 0.6863], ["O", 0.8058, 0.9621, 0.9152], ["Al", 0.2213, 0.3014, 0.8864], ["Ta", 0.6626, 0.5175, 0.6735], ["Ta", 0.2952, 0.2934, 0.6752], ["O", 0.3183, 0.6738, 0.9635], ["Al", 0.6651, 0.9062, 0.8264], ["O", 0.8065, 0.1456, 0.9636], ["Ta", 0.3561, 0.5792, 0.7301], ["Ta", 0.3639, 0.0592, 0.7372], ["O", 0.985, 0.671, 0.8651], ["O", 0.5647, 0.8138, 0.7889], ["O", 0.6897, 0.8676, 0.6447], ["O", 0.0245, 0.1525, 0.7454], ["O", 0.4864, 0.4765, 0.9631], ["O", 0.4627, 0.4732, 0.8075]]}, "definitions": "The barrier for holes is the channel's valence edge less the insulator's, and that for electrons is the insulator's conduction edge less the channel's. By our own rule, the glass's valence edge passes over one filled level for every 20 anions, which in oxides usually puts it 0.2 to 0.7 eV under the highest, and with nitrogen can put it further. Its conduction edge passes over up to as many empty levels that are spread over fewer than ten atoms.", "run_times": ["r²SCAN and HSE06 on the channel's crystal (8 atoms): 8 s on 16 vCPUs (Intel Xeon).", "melt, quench and vibrations of the glass with PET-MAD, 6 runs (108 atoms): 1,697 to 1,790 s each on 4 vCPUs (AMD EPYC).", "r²SCAN relaxation of the glass in the DFT code, 6 runs (108 atoms): 125 to 575 s each on 16 vCPUs (AMD EPYC).", "levels of the glass in the DFT code, once with HSE06 and twice with dielectric-dependent PBE0, 6 runs (108 atoms): 189 to 618 s each on 16 vCPUs (AMD EPYC, Intel Xeon).", "melt and quench of the insulator on the channel with PET-MAD, 10 runs (282 atoms): 605 to 2,704 s each on 16 vCPUs (AMD EPYC, Intel Xeon).", "r²SCAN relaxation of the stack in the DFT code, 10 runs (378 atoms): 206 to 705 s each on 16 vCPUs (AMD EPYC, Intel Xeon)."]}